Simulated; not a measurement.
{"series": "Mg on Ba's site in different crystals", "what_changes": "the host, in order of its band gap", "about": "These values are gathered from the members' own records, and the series may have further members that aren't given here. A pair of members is compared in the methods that have both. The methods disagree on it if two put it in opposite orders, each by more than any stated margin, and it's otherwise too close to tell if one is within that margin. Signs are counted likewise. A percentage is null where the mean size is within the margin. Agreement between methods doesn't show that they're right.", "quantities": [{"quantity": "the donor level, at which it stops being positive, in eV below the conduction-band bottom", "methods_and_checks": ["Each member is one guest atom in a supercell at one k-point, corrected for the cell's size, and usually by a larger cell in r²SCAN, which in narrow gaps has four. With VASP its structures were searched for in PBEsol and relaxed in r²SCAN, with rVV10 where that is named. The hybrids HSE06 and DD-RSH-CAM, in our DFT code, start mainly from those and from each other's, and r²SCAN's levels are set against HSE06's band edges, so the three aren't independent. Spin–orbit coupling is left out. Where an element has several sites, members may be on different ones. A value that isn't settled is left out, and the members' own records have further doubts. On 104 measured levels r²SCAN was 14% of the gap off on average, which passed our mark. It missed on 3d metals on a site and in Ge. On 105 measured levels HSE06 was 13% of the gap off on average, which passed our mark. It missed on 3d metals on a site, on interstitials and in Ge. On 98 measured levels DD-RSH-CAM was 16% of the gap off on average, which passed our mark. It missed on 3d metals on a site, on interstitials, in Ge, on single acceptors, on interstitial hydrogen and on 3d metals. The tests of the method as it's run here weren't blind: the calculation, and our rules for which values count, were refined after results on those cases had been seen, though nothing was fitted to them. In earlier blind tests against measurement, all three passed our mark on hydrogen and missed it on single donors, and r²SCAN passed it on 3d metals and missed it on single acceptors. A level in the gap is never negative, so the tally of signs says nothing here."], "members": [{"member": "BaTiO3 (P4mm)", "note": "It is (+2/0) in each method. The host is probably unstable at 0 K.", "r²SCAN": 2.74, "HSE06": 2.68, "DD-RSH-CAM": 3.1}, {"member": "BaTiO3 (R3m)", "note": "It is (+2/0) in each method.", "r²SCAN": 3.15, "HSE06": 3.15, "DD-RSH-CAM": 3.59}], "agreement": {"margin": 0.05, "all methods": {"on_each_member's_sign": {"agree": 2, "disagree": 0}, "on_each_pair's_order": {"agree": 1, "disagree": 0}}, "HSE06 against r²SCAN": {"on_each_member's_sign": {"agree": 2, "disagree": 0}, "on_each_pair's_order": {"agree": 1, "disagree": 0}, "mean_difference": -0.03, "mean_absolute_difference_as_percent_of_the_mean_size": 1.0, "mean_absolute_difference_in_changes_between_members_as_percent_of_their_mean_size": 14.6}, "DD-RSH-CAM against r²SCAN": {"on_each_member's_sign": {"agree": 2, "disagree": 0}, "on_each_pair's_order": {"agree": 1, "disagree": 0}, "mean_difference": 0.4, "mean_absolute_difference_as_percent_of_the_mean_size": 13.6, "mean_absolute_difference_in_changes_between_members_as_percent_of_their_mean_size": 19.5}}}, {"quantity": "formation energy from the elements at 0 K, with the Fermi level in mid-gap, in eV", "methods_and_checks": ["The guest comes from its element at 0 K, and any atom that it replaces returns to its own, so no compound limits their chemical potentials. The Fermi level is in the middle of HSE06's gap, and each method has its own lowest charge there. The elements have r²SCAN's structures and magnetic orders in each method, but for weak moments and moves worth under 0.05 eV, and any change that r²SCAN found in a larger supercell is added in each. Unless it's noted otherwise, the r²SCAN and rev-vdW-DF2 values are VASP's, shifted by our DFT code's difference from it on single points in r²SCAN. The HSE06 value comes from the same code and supercells as its levels, with no dispersion forces. The rev-vdW-DF2 value comes from single points in VASP on r²SCAN's structures and spins, at each charge within 0.5 eV of the lowest in r²SCAN. HSE06's and rev-vdW-DF2's formation energies haven't been checked against measurements."], "members": [{"member": "BaTiO3 (P4mm)", "note": "The host is probably unstable at 0 K.", "r²SCAN": 2.35, "HSE06": 2.08, "rev-vdW-DF2": 2.46}, {"member": "BaTiO3 (R3m)", "r²SCAN": 2.69, "HSE06": 2.5, "rev-vdW-DF2": 2.78}], "agreement": {"margin": 0.1, "all methods": {"on_each_member's_sign": {"agree": 2, "disagree": 0}, "on_each_pair's_order": {"agree": 1, "disagree": 0}}, "HSE06 against r²SCAN": {"on_each_member's_sign": {"agree": 2, "disagree": 0}, "on_each_pair's_order": {"agree": 1, "disagree": 0}, "mean_difference": -0.23, "mean_absolute_difference_as_percent_of_the_mean_size": 9.1, "mean_absolute_difference_in_changes_between_members_as_percent_of_their_mean_size": 23.5}, "rev-vdW-DF2 against r²SCAN": {"on_each_member's_sign": {"agree": 2, "disagree": 0}, "on_each_pair's_order": {"agree": 1, "disagree": 0}, "mean_difference": 0.1, "mean_absolute_difference_as_percent_of_the_mean_size": 4.0, "mean_absolute_difference_in_changes_between_members_as_percent_of_their_mean_size": 5.9}}}]}